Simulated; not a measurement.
{"formula": "YRh3Sn2", "space_group": "P6mm", "property": "electric field gradients and quadrupole couplings", "method": {"name": "r²SCAN", "program": "dft", "known_error": "In our tests on 74 crystals, 83 quadrupole couplings of various elements lay typically 10% from the measured ones, and within 25% four times in five, though small ones can be far off."}, "notes": ["The gradients are for atoms at rest. Vzz is the tensor's principal value of largest size.", "Spin–orbit coupling is left out, which can move the gradients at and beside Sn. In our tests it moved some heavy elements' by next to nothing, and Bi's in Bi₂Se₃ by over half."], "caution": "Some of these results are doubtful; see the notes after them.", "values": {"sites": {"Y": {"Vzz_1e21_V_per_m2": 15.2, "asymmetry": 0.0}, "Rh": {"Vzz_1e21_V_per_m2": -5.13, "asymmetry": 0.05, "Vzz_axis": "at right angles to c"}, "Sn": {"Vzz_1e21_V_per_m2": -19.4, "asymmetry": 0.0}}}, "structure": {"cell": {"a": 5.682, "c": 4.216}, "sites": [["Y", "1a", 0, 0, 0], ["Rh", "3c", 0.5, 0, 0.1962], ["Sn", "2b", "1/3", "2/3", 0.692]], "relaxed_in": "r²SCAN", "starting_structure": "a calculated one, made by putting other elements into a structure from the Materials Project or the Crystallography Open Database and relaxing it with the learned potential PET-OMat"}, "ground_state": {"method": "r²SCAN", "program": "dft", "energy_above_hull_meV_per_atom": 3, "magnetic_order": "none"}, "notes_on_the_results": {"notes": ["Among the atoms of Rh, Vzz lies along 3 different directions.", "By Löwdin's projections, Rh's d orbitals hold 8.50 electrons, and dxy + dx²−y² − (dxz + dyz)/2 − dz² is +0.15, with z along the axis of Vzz. These counts move charge from anions to cations, so they compare only between sites with like neighbours, and to about 0.03 electron. A positive imbalance makes Vzz more positive, but uneven p orbitals, which aren't counted, often outweigh it.", "At Y and Sn, a coarser mesh of k-points may change the gradient by up to a quarter, or by 0.04 × 10²¹ V/m² where it is small."]}, "run_times": {"this_property": ["r²SCAN single point with electric field gradients (6 atoms, 4,275 k-points): 12 s on 16 vCPUs (AMD EPYC).", "r²SCAN single point with electric field gradients (6 atoms, 1,815 k-points): 25 s on 4 vCPUs (AMD EPYC).", "r²SCAN single point (6 atoms, 972 k-points): 21 s on 4 vCPUs (AMD EPYC).", "Together these used 6.3 vCPU-minutes."]}}